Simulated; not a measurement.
{"formula": "CaF2", "space_group": "Fm-3m", "property": "the optical frequencies, with the atoms that move in each", "method": {"name": "lattice dynamics at Γ, starting from the crystal as relaxed in optB86b-vdW", "program": "VASP 6.6.1", "run_in": "optB86b-vdW", "as_run": ["VASP calculated the vibrations at Γ from displacements in optB86b-vdW, for the relaxed crystal."], "in_general": "The harmonic frequencies at the zone centre of the primitive cell are calculated in the ground state's own method and magnetic order, for a metal or an insulator. They leave out the longitudinal shift, anharmonicity and the rest of the zone, so they can't show that a crystal is stable. Against 15 or more crystals' measurements, r²SCAN's and HSE06's highest frequency was typically 2 or 3% off, more if soft. Our DFT code gives the force constants, or VASP the forces on displaced atoms, from which our own scripts take them. The scripts impose the crystal's symmetry and the acoustic sum rule, and find the modes."}, "notes": ["VASP calculated the vibrations at Γ from displacements in optB86b-vdW, for the relaxed crystal."], "structure": {"cell": {"a": 5.45}, "sites": [["Ca", "4a", 0, 0, 0], ["F", "8c", 0.25, 0.25, 0.25]], "relaxed_in": "optB86b-vdW", "starting_structure": "a measured one from the Crystallography Open Database"}, "values": {"lowest_optical_vibration_at_Γ_in_cm⁻¹": 253, "highest_vibration_at_Γ_without_the_longitudinal_shift_in_cm⁻¹": 323}, "notes_on_the_results": {"notes": ["Optical vibrations at Γ in cm⁻¹, each with the element that has the largest share of its kinetic energy: 253 (×3, 51% F), 323 (×3, 100% F). In a polar crystal these are the transverse frequencies.", "Each element's frequency in cm⁻¹, if one of its atoms moved in every primitive cell, all in step, with the other atoms held, as a root mean square over sites and directions: Ca 177 and F 262. That leaves out the forces between an atom and its own copies, the nearest 3.9 Å away, so an atom that moved alone could be far faster. The root mean square of all the frequencies at Γ, with the three acoustic ones as zero, is 237 cm⁻¹."]}, "run_times": {"this_calculation": ["VASP, optB86b-vdW forces in one displaced cell for Γ phonons, 2 runs (3 atoms, 6×6×6 k-mesh): 21 s each on 16 vCPUs (Intel Xeon)."]}}